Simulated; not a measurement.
{"formula": "ZrTi4Co5", "space_group": "P4/mmm", "property": "magnetic ground state among collinear orders", "method": {"name": "r²SCAN", "program": "dft", "known_error": "On metals of V to Ni other than oxides and halides in our tests, it told rightly whether a magnet has a net moment or is an antiferromagnet in 82 of 96, made strong magnets' net moments 14% too large on average, and gave moments to 13 of 22 that have no magnetic order. Its competing phases and elements may have used any of our builds. Put on one zero, their energies agreed within 0.13 meV per atom in nine of ten, but about one magnetic run in fifty ended in another state."}, "notes": ["The moments are spins alone, and a site's is that within a sphere whose radius is about 0.4 of its atom's shortest bond.", "A label such as Ti1 counts that element's sites, in the structure's order.", "The polarisation is averaged over about 0.1 eV.", "Moments that are too large can reverse the polarisation's sign, as they do in iron.", "r²SCAN puts the magnetic metals Cr, Fe and Co too low in energy beside many of their compounds, so one that has been made can seem unstable, most of all where that element is among its competing phases.", "In our tests r²SCAN made most magnetic metals' net moments too large, a few by over half. A weak moment can be several times too large, and even a large one may not be real."], "caution": "Some of these results are doubtful; see the notes after them.", "structure": {"cell": {"a": 3.022, "c": 15.266}, "sites": [["Zr", "1a", 0, 0, 0], ["Ti", "2g", 0, 0, 0.208], ["Ti", "2g", 0, 0, 0.4028], ["Co", "1d", 0.5, 0.5, 0.5], ["Co", "2h", 0.5, 0.5, 0.1158], ["Co", "2h", 0.5, 0.5, 0.3061]], "relaxed_in": "r²SCAN", "starting_structure": "a calculated one from the Alexandria database"}, "values": {"magnetic_order": "ferromagnetic", "kind_of_order_is_decided_in_this_method": false, "net_moment_μB_per_formula_unit": 4.66, "magnetisation_T": 0.39, "site_moments_μB": {"Ti1": -0.3, "Ti2": -0.31, "Co1": 1.45, "Co2": 1.41, "Co3": 1.41}, "spin_polarisation_at_fermi_level_percent": 64, "list_of_orders": [{"order": "parallel spins", "energy_meV_per_magnetic_atom": 0}, {"order": "spins opposed in none of the Co2–Co3 pairs at 2.90 Å, none of the Co1–Co3 pairs at 2.96 Å, all of the Co2–Co2 pairs at 3.54 Å and none of the Co1–Co2 pairs at 5.86 Å", "energy_meV_per_magnetic_atom": 3.8}, {"order": "spins opposed in all of the Co2–Co3 pairs at 2.90 Å, none of the Co1–Co3 pairs at 2.96 Å, none of the Co2–Co2 pairs at 3.54 Å and all of the Co1–Co2 pairs at 5.86 Å", "energy_meV_per_magnetic_atom": 12.1}]}, "ground_state": {"method": "r²SCAN", "program": "dft", "energy_above_hull_meV_per_atom": 17}, "notes_on_the_results": {"notes": ["By their coarse meshes of k-points, the list's energies can be several meV off.", "The magnetic order is undecided, since the lowest states are too close to rank with confidence. One of them has opposed spins and no net moment, and the values are for another. The opposed moments on Ti are too small to count in the order's name, and over 0.5 μB they would make it ferrimagnetic.", "This is the lowest state found from 33 collinear starts. The list's distances and energies, per Co, are from rougher runs with fewer k-points, on the structure relaxed from parallel spins. With the two compared states relaxed and with the full k-points, the best other state lies 0.4 meV per Co higher. The best other state turns over less often than the simplest orders do, as with two layers up and two down, or unevenly, as with one spin in four. Against parallel spins, the lowest of the simplest lies at +10.8 meV per Co with the full k-points. The list leaves out further states, from +18.2 up."]}}